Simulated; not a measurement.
{"formula": "FeOF", "space_group": "P4_12_12", "property": "band gap", "method": {"name": "HSE06, without phonons or spin–orbit coupling", "program": "dft", "known_error": "In our tests on 44 magnetic insulators of 3d metals, HSE06 missed the measured gap, mostly an edge of absorption, by 0.7 eV on average, and was usually too wide."}, "notes": ["HSE06's band edges were sought on its k-mesh, at points where the ground state's bands lie at or near their edges, and where its own levels pointed to a narrower gap. So a place that symmetry doesn't fix is usually taken from those bands, and is only rough.", "Excitations within a partly filled d shell can absorb light far below this gap.", "Coordinates of k are in the reciprocal axes of the conventional cell.", "The remaining notes are on the crystal's structure and ground state.", "r²SCAN+U can choose the wrong magnetic order, or give one to a crystal that really has none."], "caution": "The crystal's structure or ground state is in some doubt; see the notes after the results.", "structure": {"cell": {"a": 4.74, "c": 5.95}, "sites": [["Fe", "4a", 0.0428, 0.0428, 0], ["O", "4a", 0.3197, 0.3197, 0], ["F", "4a", 0.7047, 0.7047, 0]], "relaxed_in": "r²SCAN+U (U = 2.5 eV on Fe)", "starting_structure": "a calculated one from the Materials Project"}, "values": {"band_gap_eV": 3.55, "gap_type": "indirect", "valence_top_at": "near k = (0.33, 0.17, 0)", "conduction_bottom_at": "Γ", "least_direct_gap_eV": 3.6, "least_direct_gap_at": "X", "sizes_of_the_largest_moments_within_atomic_spheres_μB": {"Fe": 3.89}}, "measured": ["Measured on FeOF (tetragonal, P42/mnm): ordered moment 4.8 μB (for Fe, neutron diffraction).", "Measured on FeOF (P42/mnm): ordered moment 4.8 μB (for Fe, 4.2 K)."], "ground_state": {"method": "r²SCAN+U", "program": "dft", "energy_above_hull_meV_per_atom": 26, "band_gap_eV": 2.54, "magnetic_order": "antiferromagnetic"}, "notes_on_the_results": {"notes": ["The remaining notes are on the crystal's structure and ground state.", "Another structure of this formula, one from the Materials Project in space group P4_2/m, lies 24 meV per atom below the crystal."]}, "run_times": {"this_property": ["HSE06 single point with band energies (12 atoms, 54 k-points, bands at 8 k-points, spin-polarised): 33 s on 16 vCPUs (Intel Xeon)."]}}